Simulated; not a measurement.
{"formula": "Ge", "space_group": "Fd-3m", "property": "point defect", "of": {"defect": "Ge vacancy"}, "method": {"name": "r²SCAN supercell at one k-point, searched from several starting structures in PBEsol, corrected for its size, and set against HSE06's band edges, with the energies of the states that are stable or nearly so from a larger supercell of 128 atoms", "program": "VASP 6.6.1, with our DFT code for the band edges and the permittivity, and pydefect 0.10.1 for the correction", "known_error": "This sort of defect wasn't checked systematically, but donors' levels deeper than 0.1 eV were 0.4 eV from measured ones on average, and anion vacancies' 0.6 eV; formation energies were 0.5 eV off for Schottky and Frenkel pairs, nearly all in halides, and a like calculation of neutral oxygen vacancies was 0.8 eV off; those tests had no larger supercell. This method failed a later check on impurities in Ge, which was that check's only host with a gap under 1 eV. It missed 7 of 21 measured levels, and we allowed at most a fifth. With each missed one put at a band edge, it was off by 24% of the gap on average, and a guess of mid-gap by 23%. That leaves out 9 more, which it hadn't settled or hadn't been run for."}, "notes": ["In silicon so small a cell misses the pairing of the vacancy's bonds, so +1 comes out stable, which it isn't, and in r²SCAN the levels were 0.4 eV off."], "caution": "Some of these results are doubtful; see the notes after them.", "values": {"host_band_gap_eV": 0.77, "stable_charges": [0, -1, -2, -3], "transition_levels": [{"charges": "0/-1", "above_valence_band_eV": 0.14, "below_conduction_band_eV": 0.63, "kind": "probably a shallow acceptor"}, {"charges": "-1/-2", "above_valence_band_eV": 0.31, "below_conduction_band_eV": 0.46}, {"charges": "-2/-3", "above_valence_band_eV": 0.42, "below_conduction_band_eV": 0.34}], "formation_energy_with_fermi_level_at_valence_band_top_eV": {"0": 3.03, "-1": 3.17, "-2": 3.48, "-3": 3.9, "-4": 4.79}, "formation_energy_with_fermi_level_in_mid_gap_eV": 2.71, "growth_for_these_energies": {"favours_the_defect": "most", "chemical_potentials_from_elements_at_0_K_eV": {"Ge": 0.0}}, "unpaired_electrons": {"0": 0, "-1": 1, "-2": 0, "-3": 1}}, "structure": {"origin_choice": 2, "cell": {"a": 5.673}, "sites": [["Ge", "8a", 0.125, 0.125, 0.125]], "relaxed_in": "r²SCAN", "starting_structure": "a measured one from the Crystallography Open Database"}, "ground_state": {"method": "r²SCAN", "program": "our DFT code", "energy_above_hull_meV_per_atom": 0, "magnetic_order": "none"}, "notes_on_the_results": {"notes": ["Charges from +2 to −4 were calculated, in a supercell of 54 atoms whose images lie 12.0 Å apart. There, at one mean-value k-point, away from Γ, VASP relaxed 20 defect structures with PBEsol, and then, with r²SCAN, the best at each charge that the defect held. A relaxation stops, often at its first step in the second functional, once it is predicted to gain under 4 meV more in the first or 8 meV in the second, and that gain is counted. One that runs out of steps may have up to 50 meV left. The size correction (after Kumagai and Oba) uses a static permittivity of 17.5. Across a direct gap of only 0.37 eV that permittivity may be too large, and so the correction too small.", "Aligned by the mean electrostatic potential, HSE06's valence-band top lies 0.12 eV below r²SCAN's, and its conduction-band bottom 0.24 eV above r²SCAN's, whose gap is 0.41 eV with the supercell's settings. Unless it is said below, a deep level stays put while those edges move, so its depth changes by that edge's shift.", "With r²SCAN, VASP also relaxed the states that are stable or nearly so in a larger supercell, of 128 atoms whose images lie 16.0 Å apart, and corrected them likewise. That changed their energies by +0.21 eV at 0, +0.24 eV at −1, +0.30 eV at −2, +0.20 eV at −3 and +0.08 eV at −4. The results include those changes, while the structures, the relaxation that follows a capture and any other state's energy are the first cell's. Counting from the valence-band top, the first cell alone gave (0/−1) at 0.11 eV; (−1/−2) at 0.26 eV; (−2/−3) at 0.52 eV. A still larger cell might move the formation energy by up to as much again, either way.", "At a charge of 0, −1 and −2 the hole has a wide orbital made of the band's own states, so that hole's energy is counted from the valence-band top, and moves with it from r²SCAN to HSE06.", "At a charge of 0, its 4 nearest Ge (at first 2.46 Å away) move by up to 0.1 Å outwards and 0.5 Å inwards. At a charge of −1, with one unpaired electron and 44% of the atoms' spin on three Ge, its 4 nearest Ge (at first 2.46 Å away) move by 0.1 to 0.6 Å inwards. At a charge of −2, its 4 nearest Ge (at first 2.46 Å away) move by 0.3 to 0.7 Å inwards. At a charge of −3, with one unpaired electron and 43% of the atoms' spin on four Ge, its 4 nearest Ge (at first 2.46 Å away) move by 0.3 to 0.7 Å inwards.", "These energies put the crystal 1 meV per atom above its competing phases of other formulas, which is within the functional's error, so it is taken as level with them, which narrows the chemical potentials' range or fixes them.", "The following capture's numbers are only for information, and aren't settled, since a carrier has a wide orbital, which so small a cell confines. At a charge of −3 the defect can capture a hole from the valence-band top, which frees 0.42 eV. The atoms then move, by 1.1 amu^½ Å in mass-weighted distance, and give 0.04 eV to phonons, so the emission peaks at 0.38 eV. They relax too little within the cell for the phonons' energy to be told from noise, but by a classical estimate the band is 0.11 eV wide at half its height at 300 K. As it came, that energy is 27 meV, for a Huang–Rhys factor of 1.6, which is only for information. The two states' parabolas cross 0.85 eV up, which is the classical barrier to capture without light. Any error in HSE06's gap passes into these energies.", "The level (0/−1) is probably shallow, since nearly all of its depth is the correction for the cell's size. The size correction reaches 2.0 eV in the first supercell, so the energy at a charge of −4 is less sure. The charges −1 and −2 are stable by 0.08 eV at most, which is within this method's error, so they may not all be stable.", "The remaining notes are on the crystal's structure and ground state.", "In r²SCAN, a gap as narrow as this crystal's is often half the real one, or less."]}, "run_times": {"this_property": ["Our DFT code, r²SCAN single point (2 atoms, 6×6×6 k-mesh): 4 s on 4 vCPUs (Intel Xeon).", "Our DFT code, HSE06 single point with band energies (2 atoms, 7×7×7 k-mesh, bands at 3 k-points): 10 s on 16 vCPUs (AMD EPYC).", "Our DFT code, r²SCAN single point with band energies (2 atoms, 7×7×7 k-mesh, bands at 4 k-points): 5 s on 4 vCPUs (Intel Xeon).", "Our DFT code, r²SCAN DFPT Γ-point phonons, permittivity and Born charges with their ground state (2 atoms, 9×9×9 k-mesh, 9×9×9 k-mesh for the density and further k-points of its own for the field's response): 20 s on 4 vCPUs (Intel Xeon).", "pydefect, finite-size charge corrections, 27 runs: 2 to 3 s each on 4 vCPUs (AMD EPYC), summing to 68 s.", "Its runs, timed or not, include those on the perfect crystal, and any on an element, but not those behind its hull of competing phases."]}}